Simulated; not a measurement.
{"reaction": "YCl3(PH3) → YCl3 + PH3", "what": "Loss of PH3 from trichloro(phosphine)yttrium as a neutral molecule, in the gas", "ligands": {"PH3": "phosphine"}, "about": "Each species is calculated as one uncharged molecule in vacuum, in its lowest form found, whatever its form in a real solid, liquid or vapour. Molecules are chosen to fill series, and some have never been made.", "series": ["Loss of PH3 from MCl3(PH3) as a neutral molecule, in the gas", "Loss of L from YCl3L as a neutral molecule, in the gas"], "method": {"program": "The DFT code, in Gaussian basis sets, with all electrons and scalar relativity (X2C).", "structures": "Shapes, conformers and spins were searched with the learned potential OrbMol-v2. The lowest few of each spin were then relaxed in PBE0-D3(BJ), which also gave the harmonic vibrations. That used x2c-TZVPPall on C and H, and the energies' basis on other atoms.", "energies": "Single points on those structures, each with a search for lower electronic states, in x2c-TZVPPall (quadruple zeta from K on) with added diffuse functions, and with no counterpoise correction. Open shells are unrestricted, and so is a singlet where that lowers it. Each species has the spin that is lowest in ωB97M-V, which is the main method. ωB97M(2) is a double hybrid.", "CCSD(T)": "On restricted Hartree–Fock orbitals, in x2c-TZVPPall, plus MP2's change on going to x2c-QZVPPall with added diffuse functions. Hf to Hg instead have cc-pwCVTZ-PP and cc-pwCVQZ-PP, with core potentials. The valence is correlated, with any shells just under it, and the rest is frozen. It isn't extrapolated to a complete basis.", "thermal_terms": "An ideal gas at 1 bar, of rigid rotors with PBE0-D3(BJ)'s unscaled harmonic vibrations. The entropy of modes under about 100 cm⁻¹ is damped by Grimme's formula. Only one conformer counts, so entropies and free energies of floppy molecules are rough. All the methods share these terms, and the spin–orbit shift.", "charges_and_bond_orders": "Intrinsic charges and spin populations come from the DFT code's own form of intrinsic atomic orbitals, and bond orders are Wiberg–Mayer indices in similar orbitals.", "spin_orbit_coupling": "Its shift is that of self-consistent two-component PBE0, in a triple-zeta basis with spin–orbit core potentials on heavy atoms. A light degenerate radical has its first-order lowering instead, and a free F, Cl or Br atom has its hydride's shift plus that lowering (an atom's from the DFT code's built-in PBE atom)."}, "check_against_measurements": "This reaction counts as unchecked, as the check had too few cases like it. On 25 measured binding enthalpies of neutral ligands (mostly CO on transition metals, and amines and ethers on group 13), ωB97M-V is off by a mean of 13 kJ/mol (12%), and misses the marks that were set beforehand.", "check_of_the_search": "Of 139 random reactions that were searched again, with 2.5 times the effort and other random starts, 0 of 263 species and 2 of 32 saddles came out over 4 kJ/mol lower. The largest fall in a barrier was 41 kJ/mol (13%). The reaction enthalpies moved by a mean of 0.1 kJ/mol (0.04%). That leaves out 1 whose repeat hadn't ended.", "products_less_reactants": {"enthalpy_at_298_K_kJ_per_mol": {"ωB97M-V": 78.9, "PBE0-D3(BJ)": 84.6, "r²SCAN-D4": 81.7, "ωB97M(2)": 83.0, "CCSD(T)": 83.1}, "agreement": "The 5 values agree on its sign. They span 6 kJ/mol, or 7% of ωB97M-V's.", "its_parts_kJ_per_mol": {"ωB97M-V electronic energy": 86.0, "spin–orbit shift": 0.0, "PBE0-D3(BJ) zero-point energy": -6.8, "heating to 298 K": -0.2}, "PBE0-D3(BJ)_entropy_at_298_K_J_per_mol_K": 129, "ωB97M-V_Gibbs_energy_at_1_bar_kJ_per_mol": {"298 K": 41, "500 K": 12, "700 K": -15}, "D3(BJ)_dispersion's_part_of_PBE0's_value_kJ_per_mol": 10.8}, "the_broken_bond_in_PBE0-D3(BJ)": {"ligand": "PH3", "distances_Å": {"Y–P": 2.903}, "bond_order": 0.47, "relaxed_force_constant_N_per_m": 54, "ligand's_intrinsic_charge_e": 0.24, "ligand's_Bader_charge_e": 0.1, "electronic_energy_to_part_the_unrelaxed_fragments_kJ_per_mol": 98, "their_relaxation_afterwards_kJ_per_mol": {"the rest": -1, "the ligand": -6}}, "ceilings_on_the_rate": {"method": "A rough ceiling, as no path was searched: the equilibrium constant, times the rate at which the two products would rejoin if every collision of hard spheres 5 Å across did so, and at most kT/h. A barrier to rejoining, a change of spin or the need to line up makes the real rate lower, perhaps by powers of ten. It's the forward rate alone, in the high-pressure limit, so a small molecule at a reactor's pressure can be far slower, and a surface far faster. The rates aren't checked against measurements, and an error of 10 kJ/mol changes one 8-fold at 300 °C. The methods share their entropies, whose error can be tenfold too, and isn't in the spread.", "200 °C": {"log10_of_the_rate_per_s": {"ωB97M-V": 8.1, "PBE0-D3(BJ)": 7.4, "r²SCAN-D4": 7.8, "ωB97M(2)": 7.6, "CCSD(T)": 7.6}, "spread_across_methods_in_powers_of_ten": 0.6, "in_ωB97M-V": {"set_by": "the products' parting", "ΔH_kJ_per_mol": 76, "log10_of_the_prefactor_of_exp(−ΔH/RT)_per_s": 16.5}}, "300 °C": {"log10_of_the_rate_per_s": {"ωB97M-V": 9.6, "PBE0-D3(BJ)": 9.1, "r²SCAN-D4": 9.3, "ωB97M(2)": 9.2, "CCSD(T)": 9.2}, "spread_across_methods_in_powers_of_ten": 0.5, "in_ωB97M-V": {"set_by": "the products' parting", "ΔH_kJ_per_mol": 75, "log10_of_the_prefactor_of_exp(−ΔH/RT)_per_s": 16.4}}, "400 °C": {"log10_of_the_rate_per_s": {"ωB97M-V": 10.6, "PBE0-D3(BJ)": 10.2, "r²SCAN-D4": 10.4, "ωB97M(2)": 10.3, "CCSD(T)": 10.3}, "spread_across_methods_in_powers_of_ten": 0.4, "in_ωB97M-V": {"set_by": "the products' parting", "ΔH_kJ_per_mol": 73, "log10_of_the_prefactor_of_exp(−ΔH/RT)_per_s": 16.3}}}, "species": [{"species": "YCl3(PH3)", "name": "trichloro(phosphine)yttrium", "formula": "H3Cl3PY", "spin": "singlet", "starts_relaxed": {"by the learned potential": 32, "by DFT, until clearly higher": 4}, "in_PBE0-D3(BJ)": {"bonds_to_the_centre": [{"ligand": "Cl", "count": 3, "distances_Å": {"Y–Cl": 2.451}, "bond_order": 0.91, "relaxed_force_constant_N_per_m": 176, "ligand's_intrinsic_charge_e": -0.46}, {"ligand": "PH3", "count": 1, "distances_Å": {"Y–P": 2.903}, "bond_order": 0.47, "relaxed_force_constant_N_per_m": 54, "ligand's_intrinsic_charge_e": 0.24}], "angles_degrees": {"Cl–Y–Cl": [120], "Cl–Y–P": [92, 93]}, "centre's_charge_e": {"intrinsic": 1.13, "Bader": 2.1}, "dipole_moment_D": 4.0, "highest_filled_level_eV": -8.69, "orbital_gap_eV": 7.06, "zero_point_energy_kJ_per_mol": 77.4, "entropy_at_298_K_J_per_mol_K": 422, "strongest_harmonic_infrared_bands_[cm⁻¹,km/mol]": [[209, 15], [329, 9], [372, 234], [978, 50], [1114, 10]], "atoms_Å": "Y 0.000 0.000 0.000; Cl 1.871 -1.386 -0.765; Cl -1.256 1.344 -1.621; Cl -0.801 -0.204 2.308; P 1.750 2.216 0.672; H 2.755 2.012 1.638; H 2.538 2.784 -0.346; H 1.183 3.394 1.193"}}, {"species": "YCl3", "name": "yttrium trichloride", "formula": "Cl3Y", "spin": "singlet", "starts_relaxed": {"by the learned potential": 16, "by DFT, until clearly higher": 3}, "in_PBE0-D3(BJ)": {"bonds_to_the_centre": [{"ligand": "Cl", "count": 3, "distances_Å": {"Y–Cl": 2.431}, "bond_order": 0.94, "relaxed_force_constant_N_per_m": 194, "ligand's_intrinsic_charge_e": -0.43}], "angles_degrees": {"Cl–Y–Cl": [120]}, "centre's_charge_e": {"intrinsic": 1.31, "Bader": 2.16}, "dipole_moment_D": 0.02, "highest_filled_level_eV": -9.13, "orbital_gap_eV": 6.29, "zero_point_energy_kJ_per_mol": 7.8, "entropy_at_298_K_J_per_mol_K": 340, "strongest_harmonic_infrared_bands_[cm⁻¹,km/mol]": [[384, 279]], "atoms_Å": "Y 0.000 0.000 0.000; Cl -0.500 -0.157 -2.374; Cl 1.723 1.524 0.785; Cl -1.231 -1.362 1.593"}}, {"species": "PH3", "name": "phosphine", "formula": "H3P", "smiles": "P", "spin": "singlet"}], "run_times": ["search over shapes, conformers and spins, with the learned potential OrbMol-v2, 3 runs (4 to 8 atoms): 8 to 38 s each on 4 vCPUs (AMD EPYC).", "PBE0-D3(BJ) relaxations and vibrations, in the DFT code, 3 runs (4 to 8 atoms): 8 to 531 s each on 4 vCPUs (AMD EPYC).", "single points in four functionals, with PBE0's charges and bond orders, in the DFT code, 3 runs (4 to 8 atoms): 8 to 118 s each on 4 vCPUs (AMD EPYC).", "PBE0 single points without and with spin–orbit coupling, in the DFT code, 3 runs (4 to 8 atoms): 3 to 17 s each on 4 vCPUs (AMD EPYC).", "CCSD(T) in a triple-zeta basis, and MP2 in a quadruple-zeta one, in the DFT code (8 atoms): 43 s on 16 vCPUs (AMD EPYC).", "CCSD(T) in a triple-zeta basis, and MP2 in a quadruple-zeta one, in the DFT code (4 atoms): 13 s on 8 vCPUs (AMD EPYC).", "CCSD(T) in a triple-zeta basis, and MP2 in a quadruple-zeta one, in the DFT code (4 atoms): 4 s on 4 vCPUs (AMD EPYC).", "PBE0-D3(BJ) single points of the two unrelaxed fragments, in the DFT code (4 atoms): 12 s on 4 vCPUs (AMD EPYC)."]}